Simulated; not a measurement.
{"formula": "AgAuAl", "space_group": "I4mm", "property": "optical response and colour of a metal", "method": {"name": "r²SCAN", "program": "dft", "known_error": "In our tests on 21 metals, its reflectance near 633 nm missed the measured one by 4 percentage points in the median, but by 19 to 28 in copper, TiN and AuAl₂, and in an earlier test by 38 in VN."}, "notes": ["The spectrum is that of independent particles, without local fields or spin–orbit coupling. The free electrons' damping isn't calculated, but taken as 0.1 eV. The transitions between bands are smeared by 0.1 eV, and their lifetimes, which would smooth peaks and dips, are left out.", "A reflectance is a flat surface's at normal incidence, and the colour is that of its mirror reflection in daylight. They and ε are means over polarisations. The film is free-standing and has that mean ε, and the sunlight is AM1.5G. The sphere is far smaller than the wavelength, and a value for a range is a mean over photon energy.", "r²SCAN puts the filled d bands of Ag and Au too high, so any transitions from them begin too low, in a true metal by some tenths of an eV.", "The lowest plasmon is taken as the first energy at which ε₁ rises through zero with an ε₂ under 2, or under 5 if that zero is sharp. The strongest peak of energy loss can lie far higher. Over 8 eV ε₁ often grazes zero, so the plasmon can be many eV wide, and another zero could have counted. Its energy hasn't been tested against measurement."], "structure": {"cell": {"a": 3.315, "c": 8.955}, "sites": [["Ag", "2a", 0, 0, 0], ["Au", "2a", 0, 0, 0.3137], ["Al", "2a", 0, 0, 0.6676]], "relaxed_in": "r²SCAN", "starting_structure": "a calculated one from the Alexandria database"}, "values": {"unscreened_plasma_energy_of_free_electrons_eV": 7.55, "least_unscreened_plasma_energy_over_polarisations_eV": 6.11, "polarisation_of_plasmon_and_onset": "across c", "lowest_plasmon_eV": 12.1, "interband_onset_eV": null, "reflectance_percent": {"450 nm": 64, "550 nm": 64, "633 nm": 69, "650 nm": 71}, "permittivity_at_633_nm": {"ε1": -12, "ε2": 16}, "interband_ε2": {"0.5 eV": 9.8, "0.75 eV": 11, "1 eV": 24, "1.25 eV": 47, "1.5 eV": 28, "2 eV": 15, "3 eV": 11, "5 eV": 3.9}, "plasmonic_quality_−ε1/ε2_at_633_nm": 0.76, "colour_CIELAB": {"L*": 84, "a*": 2, "b*": 1, "C*": 2}, "sunlight_absorbed_by_an_opaque_piece_percent": 28, "daylight_through_a_10_nm_film_percent": 24, "width_of_hyperbolic_range_eV": 0.0, "absorption_of_a_small_sphere_in_water_um2_per_um3": {"400 to 700 nm": 16, "700 to 1350 nm": 2.9}, "mean_interband_ε2_from_800_to_2500_nm": 26}, "ground_state": {"method": "r²SCAN", "program": "dft", "energy_above_hull_meV_per_atom": 78, "magnetic_order": "none"}, "notes_on_the_results": {"notes": ["The free electrons' plasma energy is 7.55 eV (8.2 across c and 6.1 along c). The plasmon is given for light polarised across c, where the crystal conducts best. That polarisation's ε₁ first rises through zero at 6.33 eV, but with an ε₂ of 3.2 that is too damped to count as a plasmon. With such a loss a zero counts only if its width is under a fifth of its energy, and this one's width is more than that energy. The lowest zero that is sharp, or has little loss, is the plasmon at 12.10 eV.", "Up to 8 eV, the mean ε₂ of the transitions between bands has a local peak of 47 at 1.2 eV. For light polarised across c, the ε₂ of the transitions between bands is already over 1 at 0.3 eV, the lowest energy that is looked at, so no onset is given. A clear window, in which it stays under 1 just above the plasmon, is looked for only where the plasmon lies under 5 eV.", "At 633 nm, by axis, ε is −14 + 14i across c and −7.3 + 19i along c. Depending on the polarisation, it reflects 72% across c and 61% along c, a contrast of 11 points.", "The absorption of a small sphere of it in water has no strong, clear peak between 0.5 and 5 eV, but rises to 129 μm² per μm³ by 5 eV. The sphere's plasmon needs ε₁ near −3.5 and a small ε₂.", "From 7.54 eV to 8 eV, the highest that is looked at, ε₁ is negative for one polarisation and positive for another, and that is the widest of several such stretches. But to count as hyperbolic it has to be larger in size than ε₂ in both, and no such range is 0.05 eV wide. Within that stretch it comes nearest at 7.76 eV, where ε is 0.31 + 3.6i across c and −0.34 + 3.9i along c."]}, "run_times": {"this_property": ["r²SCAN single point with independent-particle optics (3 atoms, 1,200 k-points, 300-point k-mesh for the optics, 37 bands, k·p interpolation between the k-points): 53 s on 4 vCPUs (Intel Xeon)."]}}